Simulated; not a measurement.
{"formula": "Rh2In3", "space_group": "P-3m1", "property": "Bader charges", "method": {"name": "r²SCAN, with Bader's analysis of the density", "program": "our DFT code", "known_error": "In our tests on over 100 crystals, our DFT code's and VASP's mean charges of an element differed by 0.01 e in the median, and by about 0.3 e at most, in perchlorates, where our DFT code's match a calculation with all the electrons."}, "notes": ["Sites are numbered by element in the order of the structure's list, and are given only where an element's atoms differ by 0.05 e or more.", "A Bader charge is not an oxidation state: in a salt it's usually smaller, and in an alloy it also counts how the atoms share the space.", "Our own script averages the atoms' charges, and gives any maximum of the density on a bond between two like atoms of a non-metal or metalloid to those atoms.", "Electrons between the atoms, as in an electride, count as an atom's unless the density has a maximum there."], "values": {"mean_charges_e": {"Rh": -0.82, "In": 0.54}, "charges_of_unlike_sites_e": {"In1": 0.6, "In2": 0.52}, "mean_basin_volumes_Å3": {"Rh": 19.7, "In": 18.8}}, "structure": {"cell": {"a": 4.487, "c": 5.496}, "sites": [["Rh", "2d", "1/3", "2/3", 0.1499], ["In", "1a", 0, 0, 0], ["In", "2d", "1/3", "2/3", 0.6465]], "relaxed_in": "r²SCAN", "starting_structure": "a calculated one from the Alexandria database"}, "ground_state": {"method": "r²SCAN", "program": "our DFT code", "energy_above_hull_meV_per_atom": 19, "magnetic_order": "none"}, "run_times": {"this_property": ["Our DFT code, r²SCAN single point with Bader charges (5 atoms, 972 k-points): 10 s on 4 vCPUs (AMD EPYC)."]}}